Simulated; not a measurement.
{"formula": "Cu2IrO5", "space_group": "C2/c", "property": "a calculation that gave no result", "of": {"calculation": "the vibrations' shifts with pressure"}, "method": {"name": "the vibrations' shifts with pressure, for the crystal as relaxed in r²SCAN", "program": "dft"}, "notes": ["The remaining notes are on the crystal's structure and ground state.", "r²SCAN binds monovalent Cu in oxides too weakly against divalent Cu and the metal, by about 0.1 eV for each Cu atom in our test against measurement. So it makes Cu₂O unstable against CuO and Cu, though the real one is stable.", "Without a U, r²SCAN can turn an insulating oxide or halide with moments into a metal.", "r²SCAN can give a metal moments that are too large, or that the real one lacks, and can choose the wrong order."], "caution": "The crystal's structure or ground state is in some doubt; see the notes after the results.", "structure": {"cell": {"a": 9.669, "b": 5.281, "c": 6.977, "beta": 111.84}, "sites": [["Cu", "8f", 0.1281, 0.4767, 0.2183], ["Ir", "4a", 0, 0, 0], ["O", "4e", 0, 0.8306, 0.25], ["O", "8f", 0.0781, 0.3366, 0.4507], ["O", "8f", 0.1899, 0.1389, 0.1454]], "relaxed_in": "r²SCAN", "starting_structure": "a calculated one from the Alexandria database"}, "ground_state": {"method": "r²SCAN", "program": "dft", "energy_above_hull_meV_per_atom": 70, "magnetic_order": "antiferromagnetic"}, "notes_on_the_results": {"notes": ["It was stopped before it finished.", "The remaining notes are on the crystal's structure and ground state.", "In its magnetic order, a distortion strains the crystal by up to 1.0% and shifts atoms by up to 0.05 Å, which is averaged out in the structure that is given."]}, "run_times": {"this_calculation": ["r²SCAN relaxation in a fixed cell, 11 runs (32 atoms, 315 k-points, spin-polarised): from 2.0 min (2 steps) to 4.9 min (6 steps) on 16 vCPUs (AMD EPYC), summing to 37 min.", "r²SCAN finite-difference Γ-point phonons with their ground state, unfinished (32 atoms, 315 k-points, spin-polarised): 20 h on 16 vCPUs (Intel Xeon).", "Together these used 330 vCPU-hours."]}}